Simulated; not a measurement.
{"formula": "Ba2PdGe", "space_group": "Amm2", "property": "electric field gradients and quadrupole couplings", "method": {"name": "r²SCAN", "program": "our DFT code", "known_error": "In our tests on 74 crystals, 83 quadrupole couplings of various elements lay typically 10% from the measured ones, and within 25% four times in five, though small ones can be far off."}, "notes": ["The gradients are for atoms at rest. Vzz is the tensor's principal value of largest size. A coupling is the size of eQVzz/h, for the isotope's tabulated quadrupole moment Q (Stone, IAEA, INDC(NDS)-0833, 2021). A site's number counts its element's sites in the structure's order.", "The gradient at Pd is what is left of large parts that cancel. In our repeats of gradients over 0.3 × 10²¹ V/m² that passed our other checks, our DFT code's and VASP's sizes differed by over a quarter at 3 of 36 sites of Pd and 12 of 55 of Pt."], "caution": "Some of these results are doubtful; see the notes after them.", "values": {"sites": {"Ba1": {"Vzz_1e21_V_per_m2": 4.87, "asymmetry": 0.83, "Vzz_axis": "along c (towards a neighbouring Pd)", "isotope": "137Ba", "quadrupole_coupling_size_MHz": 27.8, "highest_NQR_line_MHz": 15.4}, "Ba2": {"Vzz_1e21_V_per_m2": 13.5, "asymmetry": 0.4, "Vzz_axis": "along a", "isotope": "137Ba", "quadrupole_coupling_size_MHz": 77.0, "highest_NQR_line_MHz": 39.5}, "Pd": {"Vzz_1e21_V_per_m2": -16.1, "asymmetry": 0.05, "isotope": "105Pd", "quadrupole_coupling_size_MHz": 257, "highest_NQR_line_MHz": 77.0}, "Ge": {"Vzz_1e21_V_per_m2": 2.99, "asymmetry": 0.43, "isotope": "73Ge", "quadrupole_coupling_size_MHz": 14.2, "highest_NQR_line_MHz": 2.33}}}, "structure": {"cell": {"a": 4.702, "b": 5.046, "c": 10.951}, "sites": [["Ba", "2a", 0, 0, 0], ["Ba", "2b", 0.5, 0, 0.2939], ["Pd", "2a", 0, 0, 0.6912], ["Ge", "2b", 0.5, 0, 0.604]], "relaxed_in": "r²SCAN", "starting_structure": "a calculated one from the Open Quantum Materials Database"}, "ground_state": {"method": "r²SCAN", "program": "our DFT code", "energy_above_hull_meV_per_atom": 43, "magnetic_order": "none"}, "notes_on_the_results": {"notes": ["At Pd and Ge, a coarser mesh of k-points may change the gradient by up to a quarter, or by 0.04 × 10²¹ V/m² where it is small.", "Where the asymmetry is near 1, Vzz's sign and axis say little.", "The remaining notes are on the crystal's structure and ground state.", "Another structure of this formula, one from Alexandria in space group R3m, lies 13 meV per atom below the crystal."]}, "run_times": {"this_property": ["Our DFT code, r²SCAN single point with electric field gradients, 2 runs (4 atoms): 21 s (3,072 k-points) and 45 s (8,208 k-points) on 16 vCPUs (AMD EPYC)."]}}